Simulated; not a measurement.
{"material": "monolayer ZrS₂ on PdBi₂", "family": "contacts to monolayer semiconductors", "design": {"channel": "ZrS2", "contact": "PdBi2", "face": null}, "system": "monolayer ZrS₂ on PdBi₂", "channel": "ZrS₂", "contact": "PdBi₂", "contact_structure": "β", "contact_face": "(001)", "method": "One unstrained sheet on a slab of the contact, relaxed in r²SCAN+rVV10 by our DFT code, with 0.1 eV of Gaussian smearing, from a structure that the learned potential PET-MAD had chosen and relaxed. The free sheet's HSE06 band edges, with spin–orbit shifts from r²SCAN in VASP, are placed by the electrostatic potential at the sheet's innermost atoms. The values are the cells' weighted mean.", "check_against_measurements": {"summary": "Against published spectra of 18 monolayers on clean conductors (such as those of Bruix et al.), hole barriers were 0.20 eV off (root mean square, and 0.64 at worst), and the change from one channel to another 0.13 eV off, while three monolayer transistors' electron barriers (Xing et al. and Liu et al.) were 0.16 to 0.63 eV under the calculated ones. The change from one contact to another is much less sure: in those spectra it was 0.23 eV off, no better than predicting no change (0.20), and in devices, mostly of thicker flakes that were calculated as one sheet, it was 0.34 eV off against 0.42, a gain that rests on one laboratory's series, with only 5 of 14 large calculated changes measured at half their size or more. One more measured contact gave no result, as its relaxation didn't settle. A later comparison, with one spectrum each of MoSSe, WSSe, PtTe₂, phosphorene, arsenene and PbI₂ (such as that of Sakano et al.), was worse: their hole barriers were 0.38 eV off (0.73 for phosphorene), and a change of channel 0.41 eV, against 0.73 for predicting none. Beyond those, only the dichalcogenides of Mo and W, PtSe₂, InSe and GaSe were compared. The other properties, the metallic compounds and most of the other contacts weren't.", "properties": {"electron barrier": {"bar": "missed, with an error of 0.23 eV in a change of contact in spectra, against 0.20 for predicting no change, though it met the bar in devices and, over all the spectra, for a change of channel", "least_change_taken_as_resolved": "0.45 eV"}, "hole barrier": {"bar": "missed, with an error of 0.23 eV in a change of contact in spectra, against 0.20 for predicting no change, though it met the bar in devices and, over all the spectra, for a change of channel", "least_change_taken_as_resolved": "0.45 eV"}}, "failed": {"a barrier's change between two contacts, against spectra": "an error in a change of 0.23 eV, against a bar of 0.40 and 0.20 for predicting no change, though it beat that against devices"}}, "limits": "This is an ideal, clean and static contact to an undoped sheet, unlike a metal that is evaporated straight onto one. The free sheet's edges are moved rigidly, which leaves out the contact's screening of the gap and the mixing of their states. Barriers read from transistors can be far lower. Only pure Fe, Co and Ni have spin, and no charge density wave is looked for, though a contact's free top layer can relax into one. The sheet can shift one thin slab's work function by up to about 0.3 eV.", "definitions": "The electron barrier is the sheet's conduction edge less the Fermi level, and the hole barrier the Fermi level less its valence edge. The spacing is between the two facing planes of atoms. The work of separation parts the two without letting either relax.", "free_sheet": {"structure": "1T", "lattice_A": [3.678, 3.678], "ionisation_energy_eV": 7.059, "electron_affinity_eV": 5.073}, "values": {"electron_barrier_eV": 0.276, "hole_barrier_eV": 1.71, "work_function_of_slab_underside_eV": 3.81, "vacuum_level_change_on_adding_sheet_eV": 1.459, "rigid_work_of_separation_J_per_m2": 0.441, "spacing_between_outer_planes_A": 3.171}, "cells": [{"contact_thickness": "2 layers", "contact_strains": [0.0015, -0.0363], "area_A2": 164.03, "weight": 0.496, "values": {"electron_barrier_eV": 0.283, "hole_barrier_eV": 1.703, "work_function_of_slab_underside_eV": 3.791, "vacuum_level_change_on_adding_sheet_eV": 1.49, "rigid_work_of_separation_J_per_m2": 0.423, "spacing_between_outer_planes_A": 3.221}, "largest_force_eV_per_A": 0.04, "structure_from_learned_potential": {"cell_A": [[-1.839, 9.556, 0.0], [-16.552, -3.185, 0.0], [0.0, 0.0, 30.541]], "symbols": ["Zr", "S", "S", "Zr", "S", "S", "Zr", "S", "S", "Zr", "S", "S", "Zr", "S", "S", "Zr", "S", "S", "Zr", "S", "S", "Zr", "S", "S", "Zr", "S", "S", "Zr", "S", "S", "Zr", "S", "S", "Zr", "S", "S", "Zr", "S", "S", "Zr", "S", "S", "Bi", "Bi", "Bi", "Bi", "Bi", "Bi", "Bi", "Bi", "Bi", "Bi", "Bi", "Bi", "Bi", "Bi", "Bi", "Pd", "Pd", "Pd", "Pd", "Pd", "Pd", "Pd", "Pd", "Pd", "Pd", "Pd", "Pd", "Pd", "Pd", "Pd", "Bi", "Bi", "Bi", "Bi", "Bi", "Bi", "Bi", "Bi", "Bi", "Bi", "Bi", "Bi", "Bi", "Bi", "Bi", "Bi", "Bi", "Bi", "Bi", "Bi", "Bi", "Bi", "Bi", "Bi", "Bi", "Bi", "Bi", "Bi", "Bi", "Bi", "Pd", "Pd", "Pd", "Pd", "Pd", "Pd", "Pd", "Pd", "Pd", "Pd", "Pd", "Pd", "Pd", "Pd", "Pd", "Bi", "Bi", "Bi", "Bi", "Bi", "Bi", "Bi", "Bi", "Bi", "Bi", "Bi", "Bi", "Bi", "Bi", "Bi"], "positions_A": [[-22.424, 5.365, 22.061], [-22.439, 7.477, 23.508], [-20.564, 6.441, 20.619], [-24.26, 8.55, 22.077], [-24.285, 10.677, 23.496], [-22.405, 9.623, 20.638], [-18.744, 5.358, 22.106], [-18.738, 7.48, 23.534], [-16.908, 6.414, 20.622], [-20.581, 8.544, 22.121], [-20.592, 10.673, 23.541], [-18.739, 9.61, 20.659], [-22.422, 11.738, 22.107], [-22.44, 13.869, 23.515], [-20.578, 12.788, 20.648], [-15.065, 5.353, 22.083], [-15.043, 7.476, 23.505], [-13.242, 6.407, 20.571], [-16.901, 8.537, 22.109], [-16.887, 10.662, 23.533], [-15.072, 9.598, 20.622], [-18.74, 11.727, 22.132], [-18.736, 13.866, 23.53], [-16.92, 12.769, 20.637], [-11.388, 5.357, 22.036], [-11.375, 7.478, 23.463], [-9.551, 6.419, 20.55], [-13.224, 8.536, 22.058], [-13.207, 10.657, 23.489], [-11.388, 9.608, 20.566], [-15.06, 11.725, 22.096], [-15.048, 13.862, 23.493], [-13.244, 12.771, 20.587], [-7.711, 5.368, 22.044], [-7.722, 7.489, 23.467], [-5.855, 6.428, 20.589], [-9.55, 8.546, 22.03], [-9.554, 10.659, 23.474], [-7.692, 9.63, 20.575], [-11.384, 11.73, 22.055], [-11.39, 13.86, 23.465], [-9.545, 12.794, 20.584], [-14.465, 3.847, 17.386], [-11.154, 4.468, 17.405], [-7.851, 5.095, 17.416], [-4.54, 5.736, 17.401], [-1.228, 6.392, 17.391], [-13.861, 0.636, 17.375], [-10.542, 1.262, 17.418], [-7.225, 1.901, 17.411], [-3.92, 2.535, 17.356], [-0.62, 3.185, 17.328], [-13.233, -2.54, 17.431], [-9.911, -1.912, 17.442], [-6.609, -1.287, 17.433], [-3.302, -0.658, 17.402], [0.007, -0.005, 17.424], [-15.809, 1.953, 15.603], [-12.48, 2.558, 15.642], [-9.185, 3.176, 15.657], [-5.899, 3.835, 15.626], [-2.594, 4.498, 15.596], [-15.188, -1.328, 15.612], [-11.875, -0.663, 15.642], [-8.577, -0.024, 15.659], [-5.287, 0.58, 15.634], [-1.944, 1.2, 15.609], [-16.433, 5.139, 15.62], [-13.104, 5.789, 15.641], [-9.798, 6.386, 15.644], [-6.509, 6.984, 15.632], [-3.177, 7.645, 15.607], [-14.448, 3.856, 13.84], [-11.146, 4.474, 13.846], [-7.855, 5.087, 13.823], [-4.546, 5.729, 13.806], [-1.218, 6.387, 13.81], [-13.845, 0.645, 13.847], [-10.536, 1.274, 13.843], [-7.236, 1.896, 13.842], [-3.93, 2.528, 13.849], [-0.613, 3.182, 13.845], [-13.228, -2.534, 13.807], [-9.919, -1.9, 13.822], [-6.626, -1.29, 13.821], [-3.319, -0.664, 13.814], [0.005, -0.007, 13.791], [-13.119, 5.734, 10.579], [-9.808, 6.371, 10.579], [-6.498, 7.008, 10.579], [-3.188, 7.645, 10.579], [-16.429, 5.097, 10.579], [-12.506, 2.548, 10.579], [-9.195, 3.185, 10.579], [-5.885, 3.822, 10.579], [-2.575, 4.46, 10.579], [-15.816, 1.911, 10.579], [-11.893, -0.637, 10.579], [-8.582, 0.0, 10.579], [-5.272, 0.637, 10.579], [-1.962, 1.274, 10.579], [-15.203, -1.274, 10.579], [-14.467, 3.822, 8.777], [-11.157, 4.46, 8.777], [-7.847, 5.097, 8.777], [-4.536, 5.734, 8.777], [-1.226, 6.371, 8.777], [-13.854, 0.637, 8.777], [-10.544, 1.274, 8.777], [-7.234, 1.911, 8.777], [-3.923, 2.548, 8.777], [-0.613, 3.185, 8.777], [-13.241, -2.548, 8.777], [-9.931, -1.911, 8.777], [-6.621, -1.274, 8.777], [-3.31, -0.637, 8.777], [0.0, 0.0, 8.777], [-13.119, 5.734, 7.0], [-9.808, 6.371, 7.0], [-6.498, 7.008, 7.0], [-3.188, 7.645, 7.0], [-16.429, 5.097, 7.0], [-12.506, 2.548, 7.0], [-9.195, 3.185, 7.0], [-5.885, 3.822, 7.0], [-2.575, 4.46, 7.0], [-15.816, 1.911, 7.0], [-11.893, -0.637, 7.0], [-8.582, 0.0, 7.0], [-5.272, 0.637, 7.0], [-1.962, 1.274, 7.0], [-15.203, -1.274, 7.0]]}, "structure_after_dft": {"cell_A": [[-1.839, 9.556, 0.0], [-16.552, -3.185, 0.0], [0.0, 0.0, 30.541]], "symbols": ["Zr", "S", "S", "Zr", "S", "S", "Zr", "S", "S", "Zr", "S", "S", "Zr", "S", "S", "Zr", "S", "S", "Zr", "S", "S", "Zr", "S", "S", "Zr", "S", "S", "Zr", "S", "S", "Zr", "S", "S", "Zr", "S", "S", "Zr", "S", "S", "Zr", "S", "S", "Bi", "Bi", "Bi", "Bi", "Bi", "Bi", "Bi", "Bi", "Bi", "Bi", "Bi", "Bi", "Bi", "Bi", "Bi", "Pd", "Pd", "Pd", "Pd", "Pd", "Pd", "Pd", "Pd", "Pd", "Pd", "Pd", "Pd", "Pd", "Pd", "Pd", "Bi", "Bi", "Bi", "Bi", "Bi", "Bi", "Bi", "Bi", "Bi", "Bi", "Bi", "Bi", "Bi", "Bi", "Bi", "Bi", "Bi", "Bi", "Bi", "Bi", "Bi", "Bi", "Bi", "Bi", "Bi", "Bi", "Bi", "Bi", "Bi", "Bi", "Pd", "Pd", "Pd", "Pd", "Pd", "Pd", "Pd", "Pd", "Pd", "Pd", "Pd", "Pd", "Pd", "Pd", "Pd", "Bi", "Bi", "Bi", "Bi", "Bi", "Bi", "Bi", "Bi", "Bi", "Bi", "Bi", "Bi", "Bi", "Bi", "Bi"], "positions_A": [[-22.42, 5.371, 22.008], [-22.434, 7.485, 23.459], [-20.564, 6.447, 20.554], [-24.26, 8.552, 22.017], [-24.28, 10.679, 23.448], [-22.409, 9.628, 20.572], [-18.739, 5.37, 22.038], [-18.739, 7.485, 23.479], [-16.901, 6.428, 20.553], [-20.581, 8.552, 22.052], [-20.591, 10.679, 23.484], [-18.737, 9.615, 20.592], [-22.424, 11.745, 22.046], [-22.432, 13.874, 23.462], [-20.582, 12.798, 20.576], [-15.057, 5.36, 22.018], [-15.042, 7.478, 23.455], [-13.232, 6.415, 20.515], [-16.895, 8.544, 22.047], [-16.891, 10.67, 23.477], [-15.066, 9.598, 20.556], [-18.742, 11.736, 22.062], [-18.735, 13.871, 23.47], [-16.917, 12.776, 20.565], [-11.381, 5.36, 21.984], [-11.372, 7.478, 23.422], [-9.546, 6.423, 20.497], [-13.214, 8.54, 22.003], [-13.21, 10.661, 23.44], [-11.383, 9.607, 20.512], [-15.059, 11.727, 22.028], [-15.05, 13.862, 23.44], [-13.238, 12.773, 20.529], [-7.709, 5.37, 21.994], [-7.717, 7.491, 23.426], [-5.86, 6.436, 20.534], [-9.542, 8.547, 21.979], [-9.552, 10.662, 23.429], [-7.691, 9.629, 20.519], [-11.382, 11.731, 21.998], [-11.388, 13.86, 23.421], [-9.544, 12.796, 20.526], [-14.456, 3.841, 17.299], [-11.152, 4.469, 17.334], [-7.855, 5.1, 17.35], [-4.544, 5.724, 17.331], [-1.223, 6.377, 17.306], [-13.853, 0.65, 17.305], [-10.538, 1.283, 17.332], [-7.227, 1.9, 17.335], [-3.926, 2.536, 17.299], [-0.619, 3.178, 17.285], [-13.226, -2.542, 17.329], [-9.91, -1.908, 17.343], [-6.618, -1.288, 17.328], [-3.324, -0.657, 17.335], [-0.01, -0.004, 17.32], [-15.81, 1.923, 15.498], [-12.484, 2.569, 15.519], [-9.171, 3.194, 15.54], [-5.919, 3.818, 15.527], [-2.578, 4.476, 15.502], [-15.185, -1.284, 15.515], [-11.878, -0.633, 15.535], [-8.592, 0.002, 15.532], [-5.281, 0.606, 15.517], [-1.988, 1.222, 15.508], [-16.432, 5.128, 15.511], [-13.084, 5.776, 15.52], [-9.808, 6.359, 15.526], [-6.492, 6.977, 15.526], [-3.207, 7.634, 15.518], [-14.449, 3.849, 13.75], [-11.142, 4.472, 13.736], [-7.85, 5.089, 13.728], [-4.542, 5.717, 13.734], [-1.22, 6.381, 13.738], [-13.848, 0.649, 13.744], [-10.54, 1.286, 13.749], [-7.237, 1.9, 13.743], [-3.934, 2.532, 13.756], [-0.619, 3.176, 13.751], [-13.227, -2.532, 13.734], [-9.919, -1.897, 13.731], [-6.624, -1.29, 13.742], [-3.326, -0.665, 13.72], [-0.011, -0.005, 13.733], [-13.119, 5.734, 10.732], [-9.808, 6.371, 10.732], [-6.498, 7.008, 10.732], [-3.188, 7.645, 10.732], [-16.429, 5.097, 10.732], [-12.506, 2.548, 10.732], [-9.195, 3.185, 10.732], [-5.885, 3.822, 10.732], [-2.575, 4.46, 10.732], [-15.816, 1.911, 10.732], [-11.893, -0.637, 10.732], [-8.582, 0.0, 10.732], [-5.272, 0.637, 10.732], [-1.962, 1.274, 10.732], [-15.203, -1.274, 10.732], [-14.467, 3.822, 8.937], [-11.157, 4.46, 8.937], [-7.847, 5.097, 8.937], [-4.536, 5.734, 8.937], [-1.226, 6.371, 8.937], [-13.854, 0.637, 8.937], [-10.544, 1.274, 8.937], [-7.234, 1.911, 8.937], [-3.923, 2.548, 8.937], [-0.613, 3.185, 8.937], [-13.241, -2.548, 8.937], [-9.931, -1.911, 8.937], [-6.621, -1.274, 8.937], [-3.31, -0.637, 8.937], [0.0, 0.0, 8.937], [-13.119, 5.734, 7.146], [-9.808, 6.371, 7.146], [-6.498, 7.008, 7.146], [-3.188, 7.645, 7.146], [-16.429, 5.097, 7.146], [-12.506, 2.548, 7.146], [-9.195, 3.185, 7.146], [-5.885, 3.822, 7.146], [-2.575, 4.46, 7.146], [-15.816, 1.911, 7.146], [-11.893, -0.637, 7.146], [-8.582, 0.0, 7.146], [-5.272, 0.637, 7.146], [-1.962, 1.274, 7.146], [-15.203, -1.274, 7.146]]}}, {"contact_thickness": "2 layers", "contact_strains": [0.0367, -0.0025], "area_A2": 175.74, "weight": 0.504, "values": {"electron_barrier_eV": 0.27, "hole_barrier_eV": 1.716, "work_function_of_slab_underside_eV": 3.828, "vacuum_level_change_on_adding_sheet_eV": 1.428, "rigid_work_of_separation_J_per_m2": 0.459, "spacing_between_outer_planes_A": 3.123}, "largest_force_eV_per_A": 0.023, "structure_from_learned_potential": {"cell_A": [[-11.034, 0.0, 0.0], [5.517, -15.927, 0.0], [0.0, 0.0, 30.046]], "symbols": ["Zr", "S", "S", "Zr", "S", "S", "Zr", "S", "S", "Zr", "S", "S", "Zr", "S", "S", "Zr", "S", "S", "Zr", "S", "S", "Zr", "S", "S", "Zr", "S", "S", "Zr", "S", "S", "Zr", "S", "S", "Zr", "S", "S", "Zr", "S", "S", "Zr", "S", "S", "Zr", "S", "S", "Bi", "Bi", "Bi", "Bi", "Bi", "Bi", "Bi", "Bi", "Bi", "Bi", "Bi", "Bi", "Bi", "Bi", "Bi", "Pd", "Pd", "Pd", "Pd", "Pd", "Pd", "Pd", "Pd", "Pd", "Pd", "Pd", "Pd", "Pd", "Pd", "Pd", "Bi", "Bi", "Bi", "Bi", "Bi", "Bi", "Bi", "Bi", "Bi", "Bi", "Bi", "Bi", "Bi", "Bi", "Bi", "Bi", "Bi", "Bi", "Bi", "Bi", "Bi", "Bi", "Bi", "Bi", "Bi", "Bi", "Bi", "Bi", "Bi", "Bi", "Pd", "Pd", "Pd", "Pd", "Pd", "Pd", "Pd", "Pd", "Pd", "Pd", "Pd", "Pd", "Pd", "Pd", "Pd", "Bi", "Bi", "Bi", "Bi", "Bi", "Bi", "Bi", "Bi", "Bi", "Bi", "Bi", "Bi", "Bi", "Bi", "Bi"], "positions_A": [[-12.96, -13.259, 21.616], [-12.965, -11.108, 22.993], [-11.13, -12.226, 20.112], [-14.805, -10.075, 21.55], [-14.801, -7.934, 22.944], [-12.973, -9.036, 20.049], [-16.642, -6.893, 21.513], [-16.631, -4.783, 22.955], [-14.799, -5.822, 20.033], [-18.475, -3.709, 21.552], [-18.465, -1.611, 23.017], [-16.627, -2.624, 20.093], [-9.284, -13.258, 21.612], [-9.294, -11.108, 22.993], [-7.45, -12.219, 20.126], [-11.131, -10.072, 21.545], [-11.128, -7.934, 22.941], [-9.291, -9.026, 20.052], [-12.966, -6.888, 21.507], [-12.96, -4.782, 22.953], [-11.121, -5.807, 20.035], [-14.796, -3.706, 21.543], [-14.795, -1.611, 23.011], [-12.951, -2.609, 20.086], [-16.632, -0.52, 21.61], [-16.637, 1.604, 23.036], [-14.794, 0.546, 20.133], [-5.605, -13.261, 21.626], [-5.611, -11.105, 22.999], [-3.777, -12.233, 20.131], [-7.452, -10.076, 21.556], [-7.45, -7.932, 22.946], [-5.617, -9.035, 20.058], [-9.289, -6.891, 21.509], [-9.282, -4.782, 22.955], [-7.44, -5.814, 20.041], [-11.121, -3.706, 21.546], [-11.123, -1.61, 23.017], [-9.271, -2.608, 20.107], [-12.958, -0.52, 21.614], [-12.97, 1.605, 23.041], [-11.116, 0.552, 20.163], [-9.277, -0.522, 21.628], [-9.28, 1.608, 23.046], [-7.439, 0.536, 20.158], [-6.561, -2.101, 16.93], [-3.289, -1.066, 17.038], [-0.042, 0.003, 16.885], [-5.438, -5.298, 16.968], [-2.181, -4.257, 17.016], [1.081, -3.184, 16.896], [-4.355, -8.496, 16.944], [-1.084, -7.43, 17.007], [2.183, -6.351, 16.939], [-3.262, -11.666, 16.891], [0.003, -10.607, 17.002], [3.256, -9.552, 16.949], [-2.154, -14.853, 16.885], [1.099, -13.8, 17.034], [4.369, -12.747, 16.92], [-7.664, -4.265, 15.318], [-4.313, -3.168, 15.32], [-1.222, -2.168, 15.28], [-6.597, -7.426, 15.361], [-3.206, -6.368, 15.297], [-0.089, -5.343, 15.27], [-5.531, -10.592, 15.31], [-2.08, -9.514, 15.266], [1.035, -8.492, 15.292], [-4.401, -13.786, 15.26], [-0.956, -12.707, 15.272], [2.129, -11.712, 15.309], [-8.814, -1.075, 15.265], [-5.358, 0.014, 15.298], [3.172, -14.888, 15.298], [-6.577, -2.113, 13.609], [-3.309, -1.067, 13.519], [-0.046, 0.003, 13.6], [-5.473, -5.308, 13.619], [-2.219, -4.254, 13.526], [1.076, -3.187, 13.596], [-4.378, -8.49, 13.611], [-1.087, -7.425, 13.512], [2.203, -6.353, 13.611], [-3.26, -11.661, 13.594], [0.038, -10.603, 13.521], [3.295, -9.541, 13.617], [-2.154, -14.855, 13.596], [1.118, -13.799, 13.512], [4.385, -12.736, 13.606], [0.0, -15.927, 10.378], [3.31, -14.865, 10.378], [-4.414, -13.803, 10.378], [-4.414, -3.185, 10.378], [-1.103, -2.124, 10.378], [-8.828, -1.062, 10.378], [-3.31, -6.371, 10.378], [0.0, -5.309, 10.378], [-7.724, -4.247, 10.378], [-2.207, -9.556, 10.378], [1.103, -8.494, 10.378], [-6.621, -7.432, 10.378], [-1.103, -12.741, 10.378], [2.207, -11.68, 10.378], [-5.517, -10.618, 10.378], [-6.621, -2.124, 8.675], [-3.31, -1.062, 8.675], [0.0, 0.0, 8.675], [-5.517, -5.309, 8.675], [-2.207, -4.247, 8.675], [1.103, -3.185, 8.675], [-4.414, -8.494, 8.675], [-1.103, -7.432, 8.675], [2.207, -6.371, 8.675], [-3.31, -11.68, 8.675], [0.0, -10.618, 8.675], [3.31, -9.556, 8.675], [-2.207, -14.865, 8.675], [1.103, -13.803, 8.675], [4.414, -12.741, 8.675], [0.0, -15.927, 7.0], [3.31, -14.865, 7.0], [-4.414, -13.803, 7.0], [-4.414, -3.185, 7.0], [-1.103, -2.124, 7.0], [-8.828, -1.062, 7.0], [-3.31, -6.371, 7.0], [0.0, -5.309, 7.0], [-7.724, -4.247, 7.0], [-2.207, -9.556, 7.0], [1.103, -8.494, 7.0], [-6.621, -7.432, 7.0], [-1.103, -12.741, 7.0], [2.207, -11.68, 7.0], [-5.517, -10.618, 7.0]]}, "structure_after_dft": {"cell_A": [[-11.034, 0.0, 0.0], [5.517, -15.927, 0.0], [0.0, 0.0, 30.046]], "symbols": ["Zr", "S", "S", "Zr", "S", "S", "Zr", "S", "S", "Zr", "S", "S", "Zr", "S", "S", "Zr", "S", "S", "Zr", "S", "S", "Zr", "S", "S", "Zr", "S", "S", "Zr", "S", "S", "Zr", "S", "S", "Zr", "S", "S", "Zr", "S", "S", "Zr", "S", "S", "Zr", "S", "S", "Bi", "Bi", "Bi", "Bi", "Bi", "Bi", "Bi", "Bi", "Bi", "Bi", "Bi", "Bi", "Bi", "Bi", "Bi", "Pd", "Pd", "Pd", "Pd", "Pd", "Pd", "Pd", "Pd", "Pd", "Pd", "Pd", "Pd", "Pd", "Pd", "Pd", "Bi", "Bi", "Bi", "Bi", "Bi", "Bi", "Bi", "Bi", "Bi", "Bi", "Bi", "Bi", "Bi", "Bi", "Bi", "Bi", "Bi", "Bi", "Bi", "Bi", "Bi", "Bi", "Bi", "Bi", "Bi", "Bi", "Bi", "Bi", "Bi", "Bi", "Pd", "Pd", "Pd", "Pd", "Pd", "Pd", "Pd", "Pd", "Pd", "Pd", "Pd", "Pd", "Pd", "Pd", "Pd", "Bi", "Bi", "Bi", "Bi", "Bi", "Bi", "Bi", "Bi", "Bi", "Bi", "Bi", "Bi", "Bi", "Bi", "Bi"], "positions_A": [[-12.96, -13.258, 21.538], [-12.97, -11.112, 22.929], [-11.127, -12.229, 20.044], [-14.801, -10.07, 21.475], [-14.801, -7.936, 22.879], [-12.966, -9.035, 19.978], [-16.633, -6.888, 21.434], [-16.631, -4.784, 22.892], [-14.786, -5.816, 19.961], [-18.465, -3.705, 21.472], [-18.471, -1.608, 22.95], [-16.617, -2.622, 20.018], [-9.286, -13.259, 21.551], [-9.29, -11.108, 22.933], [-7.458, -12.218, 20.048], [-11.126, -10.072, 21.484], [-11.12, -7.934, 22.884], [-9.295, -9.023, 19.978], [-12.954, -6.89, 21.443], [-12.951, -4.783, 22.9], [-11.116, -5.803, 19.963], [-14.785, -3.71, 21.482], [-14.795, -1.609, 22.956], [-12.946, -2.61, 20.022], [-16.629, -0.524, 21.539], [-16.645, 1.601, 22.975], [-14.793, 0.544, 20.069], [-5.607, -13.254, 21.545], [-5.612, -11.104, 22.928], [-3.776, -12.228, 20.042], [-7.45, -10.068, 21.477], [-7.443, -7.93, 22.876], [-5.613, -9.029, 19.971], [-9.28, -6.886, 21.435], [-9.272, -4.78, 22.893], [-7.432, -5.808, 19.954], [-11.11, -3.706, 21.481], [-11.114, -1.605, 22.956], [-9.267, -2.61, 20.018], [-12.953, -0.522, 21.55], [-12.964, 1.607, 22.98], [-11.12, 0.551, 20.074], [-9.274, -0.518, 21.54], [-9.285, 1.608, 22.974], [-7.437, 0.538, 20.068], [-6.552, -2.112, 16.852], [-3.298, -1.077, 16.982], [-0.064, -0.008, 16.839], [-5.444, -5.305, 16.877], [-2.17, -4.259, 16.962], [1.042, -3.197, 16.841], [-4.335, -8.481, 16.852], [-1.099, -7.426, 16.95], [2.136, -6.373, 16.867], [-3.23, -11.657, 16.839], [-0.011, -10.59, 16.969], [3.241, -9.551, 16.866], [-2.137, -14.84, 16.836], [1.096, -13.787, 16.984], [4.342, -12.754, 16.852], [-7.701, -4.272, 15.228], [-4.246, -3.171, 15.203], [-1.289, -2.165, 15.164], [-6.623, -7.416, 15.236], [-3.152, -6.313, 15.168], [-0.151, -5.36, 15.149], [-5.526, -10.604, 15.22], [-2.019, -9.502, 15.15], [0.955, -8.526, 15.17], [-4.416, -13.781, 15.194], [-0.904, -12.678, 15.171], [2.042, -11.702, 15.197], [-8.826, -1.065, 15.199], [-5.329, 0.049, 15.202], [3.12, -14.92, 15.192], [-6.581, -2.108, 13.544], [-3.325, -1.069, 13.379], [-0.041, -0.008, 13.531], [-5.477, -5.298, 13.531], [-2.207, -4.247, 13.365], [1.066, -3.195, 13.523], [-4.368, -8.477, 13.536], [-1.098, -7.426, 13.356], [2.175, -6.376, 13.522], [-3.256, -11.658, 13.524], [0.022, -10.606, 13.359], [3.281, -9.555, 13.538], [-2.161, -14.842, 13.533], [1.114, -13.796, 13.378], [4.374, -12.752, 13.543], [0.0, -15.927, 10.562], [3.31, -14.865, 10.562], [-4.414, -13.803, 10.562], [-4.414, -3.185, 10.562], [-1.103, -2.124, 10.562], [-8.828, -1.062, 10.562], [-3.31, -6.371, 10.562], [0.0, -5.309, 10.562], [-7.724, -4.247, 10.562], [-2.207, -9.556, 10.562], [1.103, -8.494, 10.562], [-6.621, -7.432, 10.562], [-1.103, -12.741, 10.562], [2.207, -11.68, 10.562], [-5.517, -10.618, 10.562], [-6.621, -2.124, 8.85], [-3.31, -1.062, 8.85], [0.0, 0.0, 8.85], [-5.517, -5.309, 8.85], [-2.207, -4.247, 8.85], [1.103, -3.185, 8.85], [-4.414, -8.494, 8.85], [-1.103, -7.432, 8.85], [2.207, -6.371, 8.85], [-3.31, -11.68, 8.85], [0.0, -10.618, 8.85], [3.31, -9.556, 8.85], [-2.207, -14.865, 8.85], [1.103, -13.803, 8.85], [4.414, -12.741, 8.85], [0.0, -15.927, 7.154], [3.31, -14.865, 7.154], [-4.414, -13.803, 7.154], [-4.414, -3.185, 7.154], [-1.103, -2.124, 7.154], [-8.828, -1.062, 7.154], [-3.31, -6.371, 7.154], [0.0, -5.309, 7.154], [-7.724, -4.247, 7.154], [-2.207, -9.556, 7.154], [1.103, -8.494, 7.154], [-6.621, -7.432, 7.154], [-1.103, -12.741, 7.154], [2.207, -11.68, 7.154], [-5.517, -10.618, 7.154]]}}], "notes_on_the_results": {"notes": ["in the second cell, the contact's top layer has distorted, by up to 0.20 Å, as in a charge density wave that fits this cell or by the sheet's pull, while the slab's bottom was held flat, so the barriers and the step in the vacuum level include any change that this makes in the contact", "in the slab's own method the sheet's conduction edge lies at +0.08 eV from the Fermi level, so with 0.1 eV of smearing electrons enter that band and hold the Fermi level there; the electron barrier uses HSE06's edge with its spin–orbit shift, which lies at +0.19 eV from that one"]}, "run_times": ["starting structure from the learned potential PET-MAD, 2 runs (132 to 135 atoms): 25 to 48 s each on 16 vCPUs (AMD EPYC, Intel Xeon).", "r²SCAN+rVV10 relaxation in our DFT code, 2 runs (132 to 135 atoms): 1,236 to 1,248 s each on 60 vCPUs (AMD EPYC).", "r²SCAN+rVV10 single point in our DFT code, 2 runs (132 to 135 atoms): 293 to 536 s each on 60 vCPUs (Intel Xeon).", "r²SCAN+rVV10 single points on the whole and its two parts in our DFT code, 2 runs (132 to 135 atoms): 437 to 620 s each on 60 vCPUs (Intel Xeon)."]}